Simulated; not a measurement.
{"formula": "RbNaLiBi", "space_group": "R3m", "property": "refractive index and optical absorption", "method": {"name": "r²SCAN+rVV10 by independent particles, moved to HSE06's gap, without excitons, local fields, phonons or spin–orbit coupling", "program": "dft"}, "notes": ["The remaining notes are on the crystal's structure and ground state.", "Without spin–orbit coupling, the gap in r²SCAN+rVV10 of a compound of Pb, Bi or Po can be far wider than the real one, as it is in PbTe and Bi₂Te₃."], "caution": "Some of these results are doubtful; see the notes after them.", "values": {"refractive_index_at_589_nm": null, "onset_of_direct_absorption_at_1_per_μm_eV": null}, "structure": {"cell": {"a": 5.139, "c": 19.258}, "sites": [["Rb", "3a", 0, 0, 0], ["Na", "3a", 0, 0, 0.1849], ["Li", "3a", 0, 0, 0.4663], ["Bi", "3a", 0, 0, 0.7968]], "relaxed_in": "r²SCAN+rVV10", "starting_structure": "a calculated one from the Alexandria database"}, "ground_state": {"method": "r²SCAN+rVV10", "program": "dft", "energy_above_hull_meV_per_atom": 56, "magnetic_order": "none"}, "notes_on_the_results": {"notes": ["The unshifted direct gap is under 0.15 eV. The dipoles grow as one over that gap, and a shift doesn't shrink them, so the absorption near the edge can be far too high. So none of the figures in these notes is given as a value.", "Optical spectrum by independent particles, in the DFT code with r²SCAN+rVV10, without excitons, local fields, phonons or spin–orbit coupling. Every transition is moved up by 0.13 eV, which makes the least direct gap 0.27 eV, as in HSE06. The band gap in HSE06 is 0.23 eV, and without phonons nothing is absorbed between the two.", "The transition across r²SCAN+rVV10's least direct gap, at Γ, is allowed: its Kane energy 2|p|²/m is 2.26 eV, as a mean over polarisations (3.4 across c and 0.00 along c). That is summed over the 2 transitions within about 0.03 eV of the lowest.", "Averaged over polarisations, absorption reaches 1 per μm (10⁴ cm⁻¹) at 0.30 eV, which is 0.07 eV above the band gap of 0.23 eV, and 10 per μm at 1.87 eV. At 589 nm (2.10 eV) it is 13 per μm.", "Some polarisation reaches 1 per μm at 0.28 eV, and at 1.06 eV all of them do, a spread of 0.78 eV. By axis, it is first reached at 0.28 eV across c and 1.06 eV along c.", "Up to 7 eV, the mean ε₂, smoothed by 0.1 eV, has peaks of 2.4 at 0.5 eV, 16 at 2.3 eV and 9.6 at 3.4 eV.", "With the ions held, the mean permittivity is 9.27 in the static limit, for a long-wave index of 3.05 and a birefringence of 0.441. At 589 nm the mean refractive index is 3.78 (3.91 across c and 3.60 along c), with a birefringence of 0.308. That photon's energy lies above the direct gap, so the index there is the real part of a complex one, and can change fast with the wavelength. The mean index doesn't rise from 656 nm to 486, where it is 3.28 and 1.50, so it has no Abbe number.", "Sunlight (AM1.5G) offers 69.0 mA/cm² above the band gap of 0.23 eV, of which a film 500 nm thick on a mirror, with no reflection at its front, absorbs 66.6. With only the radiative loss of a perfect absorber with that gap, the film's efficiency would be 2.1%.", "With Bi, spin–orbit coupling could lower the edge by anything from almost nothing to about 1.2 eV, and no value from this spectrum is corrected for that. If p, d or f levels of Bi form a band edge, spin–orbit coupling mixes them, which can shrink the spread between polarisations."], "on_the_method": {"known_error": "Our tests don't cover a spectrum that fails its checks."}}, "run_times": {"this_property": ["HSE06 single point with band energies, 3 runs (4 atoms, 108 k-points): from 20 s (bands at 4 k-points) to 29 s (bands at 3 k-points) on 16 vCPUs (Intel Xeon), summing to 76 s.", "r²SCAN+rVV10 single point with independent-particle optics (4 atoms, 500 k-points, 44 bands, k·p interpolation between the k-points): 43 s on 4 vCPUs (Intel Xeon).", "r²SCAN+rVV10 single point with independent-particle optics (4 atoms, 500 k-points, 1 k-point for the optics, 7 empty bands): 29 s on 4 vCPUs (Intel Xeon).", "Together these used 25 vCPU-minutes."]}}